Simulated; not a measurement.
{"formula": "BaLaAu2Sn2", "space_group": "P-3m1", "property": "Bader charges", "method": {"name": "r²SCAN, with Bader's analysis of the density", "program": "our DFT code", "known_error": "In our tests on over 100 crystals, our DFT code's and VASP's mean charges of an element differed by 0.01 e in the median, and by about 0.3 e at most, in perchlorates, where our DFT code's match a calculation with all the electrons."}, "notes": ["A Bader charge is not an oxidation state: in a salt it's usually smaller, and in an alloy it also counts how the atoms share the space.", "Our own script averages the atoms' charges, and gives any maximum of the density on a bond between two like atoms of a non-metal or metalloid to those atoms.", "Electrons between the atoms, as in an electride, count as an atom's unless the density has a maximum there.", "The values leave out spin–orbit coupling."], "caution": "The crystal's structure or ground state is in some doubt; see the notes after the results.", "values": {"mean_charges_e": {"Ba": 1.32, "La": 1.6, "Au": -1.1, "Sn": -0.36}, "mean_basin_volumes_Å3": {"Ba": 29.4, "La": 22.4, "Au": 30.4, "Sn": 30.9}}, "structure": {"cell": {"a": 4.801, "c": 8.738}, "sites": [["Ba", "1a", 0, 0, 0], ["La", "1b", 0, 0, 0.5], ["Au", "2d", "1/3", "2/3", 0.2902], ["Sn", "2d", "1/3", "2/3", 0.7242]], "relaxed_in": "r²SCAN", "starting_structure": "a calculated one from the Alexandria database"}, "ground_state": {"method": "r²SCAN", "program": "our DFT code", "energy_above_hull_meV_per_atom": 15, "magnetic_order": "ferromagnetic", "kind_of_order_is_decided_in_this_method": false}, "notes_on_the_results": {"notes": ["The remaining notes are on the crystal's structure and ground state.", "The magnetic order is undecided, since a rougher run with opposed spins, which are slight within the atomic spheres, ended near or below parallel spins and wasn't followed up. DFT often gives a metal weak moments that the real one lacks, so this one's may not be real."]}, "run_times": {"this_property": ["Our DFT code, r²SCAN single point with Bader charges (6 atoms, 576 k-points, spin-polarised): 61 s on 4 vCPUs (AMD EPYC)."]}}